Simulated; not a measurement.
{"material": "amorphous SiO₂/largely crystalline HfO₂ with an oxide layer of 50% La and 50% Nb, at 10.9×10¹⁴ cations/cm²", "family": "thinner and thicker dipole layers between amorphous silica and largely crystalline hafnia", "design": {"dopant": "La", "codopant": "Nb", "share": 50, "cations": 12}, "added_cations_1e14_per_cm2": {"La": 5.44, "Nb": 5.44}, "method": "Learned potentials made this structure. NEP89 quenched the two films, and PET-MAD relaxed them, and then, with every mass set to 25 u, melted the middle of the stack at 5000 K, held it at 3200 K for 4.5 ps, cooled it to 1400 K in 9 ps and then to 100 K, and relaxed it. r²SCAN at 500 eV (PAW, Γ point, dipole correction) then relaxed it for up to 12 steps, towards 0.12 eV/Å. Atoms tagged 0 stayed where the potentials put them, and those tagged 2 moved as one body. The undoped stacks' and crystalline oxides' values were calculated beforehand in the DFT code, with the same PAW files. A threshold shift is the vacuum step of a blank, which is the same stack with a layer of HfO₂, less this stack's. The blank's layer has as many cations as this one. What HSE06 adds to the blank is taken from a blank with eight. No cell was tested for whether bonds still join the silica to the hafnia.", "check_against_measurements": "At this dose the method failed its check. With La, Al and Y, mean shifts from the blank were 0.37 V off, where predicting no shift gives 0.29, though the three came out in the measured order. From the stack with no layer, which wasn't the check's zero, they were 0.20 V off. The measured values were interpolated or scaled from other doses, and the other elements and quantities are unchecked at this one. Measured with La alone, in other stacks: −55 mV for each 10¹⁴/cm² (Suarez-Segovia et al., IEEE Electron Device Letters), and −0.35 V from a cap of unknown dose (Sato et al., VLSI Symposium 2008). No measured shift was compared for Nb.", "limits": "There is no silicon channel, gate metal or fixed charge, and the layer was put at the interface by hand. The potentials have no explicit long-range electrostatics. PET-MAD's energies favour large dipoles more than r²SCAN's do, so it probably exaggerates differences between layers. The slab's free faces can set its gap. The melt's height is fixed by an assumed volume for each oxide, which the added thickness mostly repeats.", "note": "This is one small glass. Its step scatters from glass to glass by 0.6 to 1.2 V, depending on the layer, so only the mean of many is a prediction. A state's shares are as the DFT code divides it among the atoms, and another division would give other shares.", "zero_of_the_shifts": "The blank only adds HfO₂ to HfO₂, which should shift nothing, yet its vacuum step lies 0.41 ± 0.05 V from that of the stack with no layer, for an unknown cause. So the zero of these shifts is unsure by about that much, and those from the blank were mostly more negative than the measured ones.", "threshold_shift_of_all_cells_V": {"mean": -0.447, "standard_error": 0.075, "cells": 128, "mean_from_the_stack_with_no_layer": -0.037}, "r2SCAN": {"vacuum_step_hafnia_less_silica_eV": -1.714, "slab_gap_eV": 3.462, "highest_filled_state_shares": {"Si": 0.0, "O": 0.94, "Hf": 0.05, "Nb": 0.01, "La": 0.01}, "lowest_empty_state_shares": {"Si": 0.02, "O": 0.32, "Hf": 0.01, "Nb": 0.62, "La": 0.03}, "threshold_shift_V": 0.056, "largest_force_left_eV_per_angstrom": 0.643, "dopants": {"La": {"effective_coordination_number": 5.73, "oxygen_bond_angstrom": 2.446, "share_of_its_oxygens_on_Si": 0.31, "share_of_its_oxygens_on_Hf": 0.31}, "Nb": {"effective_coordination_number": 4.61, "oxygen_bond_angstrom": 1.919, "share_of_its_oxygens_on_Si": 0.21, "share_of_its_oxygens_on_Hf": 0.38}}, "Si_O_Si_bridges": 44, "oxygens_on_one_Si": 9, "O_O_bonds": 0}, "structure_from_the_learned_potentials": {"cell_angstrom": [10.5, 10.5, 31.0], "elements": "Si O Si Si Si O O O O Si O O Si O O O O O Si O O Si O O Si Si O Si O Si O O O O Si O O Si O Si O O O Si Si O Si Si Si O Si O O O Si O O O O O O O O Si O O O O O Si O O Hf O Hf O O O O O O Hf O O O Hf Hf O Hf O O Hf Hf Hf O O Hf O Hf O O Hf Hf Hf O Hf O O O Hf O O Hf Hf Hf O O O O O O Hf O O Hf O O O O O O O O O O Hf O O Hf Hf O O O O Nb La O O O Nb O O O La O O Nb Nb La O O La O O O O O O Nb O O O O O O O Nb La La O", "tags": "000010011100010000011100110110011101101110000110110000111001101111001000221212122212212122222111211121122122221122122121122111222221111112111111111111111111111111111111111111111111", "positions_angstrom": [[8.664, 9.329, 6.183], [10.185, 8.838, 6.122], [7.684, 6.596, 6.036], [7.259, 2.282, 8.462], [6.562, 7.648, 12.891], [2.057, 10.131, 6.104], [5.978, 1.662, 7.668], [2.899, 5.706, 11.81], [5.37, 6.59, 12.537], [2.783, 2.364, 9.034], [9.453, 3.037, 5.19], [3.985, 9.291, 7.58], [4.941, 5.082, 6.21], [10.168, 0.271, 9.371], [10.035, 4.465, 7.439], [1.264, 8.725, 8.168], [8.048, 9.364, 7.703], [1.68, 3.224, 8.236], [7.469, 8.053, 8.503], [9.902, 1.664, 14.404], [3.376, 7.674, 9.75], [10.257, 0.675, 13.136], [6.226, 5.941, 5.693], [8.746, 0.332, 5.573], [5.252, 4.341, 9.123], [4.528, 5.336, 11.946], [8.416, 2.32, 7.347], [9.282, 1.366, 10.249], [4.132, 3.188, 9.258], [5.539, 1.998, 6.123], [4.389, 0.881, 5.852], [0.158, 4.013, 12.309], [10.43, 8.057, 10.132], [9.339, 0.925, 11.811], [3.386, 0.126, 6.894], [2.306, 1.849, 10.514], [8.938, 5.521, 10.707], [2.026, 5.938, 6.057], [1.324, 0.966, 12.686], [5.258, 10.23, 11.515], [6.749, 3.713, 9.009], [6.88, 1.986, 5.2], [7.811, 8.13, 5.435], [4.512, 8.522, 8.881], [0.859, 4.606, 8.353], [0.751, 5.022, 9.902], [2.305, 0.51, 11.448], [1.22, 8.806, 6.546], [10.075, 4.362, 10.872], [5.186, 5.184, 10.477], [9.922, 4.499, 5.81], [8.8, 5.603, 5.414], [1.813, 5.718, 7.658], [5.887, 7.891, 8.362], [9.152, 7.147, 10.996], [9.725, 2.929, 10.122], [6.04, 1.093, 11.837], [4.932, 5.23, 7.813], [3.539, 5.602, 5.591], [1.702, 9.759, 10.567], [7.785, 1.331, 9.659], [0.9, 5.006, 5.293], [5.056, 9.674, 9.994], [0.54, 9.404, 9.452], [8.013, 7.907, 9.997], [8.152, 7.443, 12.356], [4.967, 3.49, 5.899], [1.839, 7.519, 5.804], [3.722, 0.102, 12.045], [8.409, 1.913, 5.776], [7.998, 6.759, 7.651], [3.024, 1.074, 8.137], [6.281, 5.296, 24.285], [7.392, 3.546, 23.994], [5.012, 0.2, 21.634], [10.114, 0.044, 23.797], [1.29, 3.465, 20.262], [7.723, 1.797, 25.808], [8.208, 3.55, 19.088], [4.914, 1.793, 25.76], [10.113, 3.539, 23.792], [3.616, 0.043, 25.383], [2.706, 9.024, 18.387], [2.144, 0.042, 23.991], [7.394, 0.048, 23.995], [10.013, 6.812, 21.693], [1.029, 1.793, 24.274], [6.224, 5.335, 22.12], [1.031, 8.793, 24.276], [2.472, 8.794, 25.806], [2.471, 1.796, 25.799], [8.868, 3.543, 25.381], [1.03, 5.292, 24.274], [10.21, 3.469, 21.641], [8.781, 10.012, 20.209], [0.134, 8.681, 18.712], [6.281, 8.797, 24.283], [3.13, 5.5, 18.376], [8.638, 8.346, 18.84], [8.128, 6.399, 18.343], [4.865, 0.046, 23.8], [4.944, 6.951, 21.602], [7.442, 5.349, 19.915], [8.868, 0.046, 25.383], [7.725, 5.294, 25.81], [2.222, 5.383, 20.176], [10.166, 1.794, 25.753], [4.915, 5.295, 25.759], [2.143, 7.043, 23.992], [6.278, 1.796, 24.284], [2.994, 4.025, 15.88], [3.702, 2.119, 21.484], [3.617, 7.042, 25.384], [3.614, 3.543, 25.383], [10.032, 0.209, 21.599], [10.111, 7.042, 23.793], [4.914, 8.793, 25.756], [0.885, 0.3, 20.069], [2.472, 5.293, 25.805], [8.988, 1.909, 21.064], [9.158, 1.314, 17.374], [8.87, 7.044, 25.384], [7.724, 8.8, 25.81], [0.851, 1.756, 22.182], [5.134, 3.595, 21.625], [3.259, 7.434, 20.596], [4.863, 7.044, 23.8], [10.166, 5.292, 25.749], [4.863, 3.544, 23.801], [2.144, 3.545, 23.988], [10.166, 8.789, 25.752], [6.167, 0.43, 20.124], [0.512, 8.793, 21.977], [5.691, 8.798, 22.113], [8.932, 5.012, 21.34], [1.799, 8.812, 20.163], [0.853, 5.229, 22.166], [7.393, 7.047, 24.0], [7.784, 1.124, 19.284], [1.222, 8.976, 17.063], [3.689, 5.081, 21.478], [8.456, 7.43, 20.672], [7.483, 9.755, 17.996], [10.014, 9.739, 13.819], [2.314, 1.653, 20.284], [4.614, 7.535, 17.958], [2.054, 7.334, 16.298], [0.103, 6.9, 12.072], [0.95, 0.23, 16.218], [6.853, 5.546, 15.278], [4.386, 3.97, 12.822], [2.418, 8.223, 12.614], [3.108, 1.993, 18.747], [2.007, 3.774, 13.498], [6.913, 3.787, 16.16], [3.17, 10.255, 20.871], [9.554, 0.265, 15.86], [1.965, 7.343, 11.236], [9.101, 3.826, 17.087], [0.623, 4.85, 17.698], [7.609, 0.29, 15.247], [9.759, 7.325, 14.276], [8.683, 5.758, 15.659], [5.77, 4.012, 19.788], [5.146, 1.569, 15.532], [5.971, 9.078, 12.445], [5.341, 5.865, 16.473], [6.913, 7.446, 14.466], [1.89, 5.397, 16.522], [0.838, 6.836, 20.183], [9.683, 8.851, 16.315], [5.05, 9.37, 16.622], [6.343, 1.625, 17.87], [5.873, 6.808, 19.854], [6.116, 1.882, 22.242], [6.859, 4.662, 13.683], [6.168, 0.298, 16.503], [4.883, 3.499, 17.442], [6.227, 2.42, 13.625], [0.918, 5.336, 14.886]]}, "structure_after_r2SCAN": {"cell_angstrom": [10.5, 10.5, 31.0], "elements": "Si O Si Si Si O O O O Si O O Si O O O O O Si O O Si O O Si Si O Si O Si O O O O Si O O Si O Si O O O Si Si O Si Si Si O Si O O O Si O O O O O O O O Si O O O O O Si O O Hf O Hf O O O O O O Hf O O O Hf Hf O Hf O O Hf Hf Hf O O Hf O Hf O O Hf Hf Hf O Hf O O O Hf O O Hf Hf Hf O O O O O O Hf O O Hf O O O O O O O O O O Hf O O Hf Hf O O O O Nb La O O O Nb O O O La O O Nb Nb La O O La O O O O O O Nb O O O O O O O Nb La La O", "tags": "000010011100010000011100110110011101101110000110110000111001101111001000221212122212212122222111211121122122221122122121122111222221111112111111111111111111111111111111111111111111", "positions_angstrom": [[8.664, 9.329, 6.183], [10.185, 8.838, 6.122], [7.684, 6.596, 6.036], [7.259, 2.282, 8.462], [6.738, 7.807, 12.802], [2.057, 10.131, 6.104], [5.978, 1.662, 7.668], [3.105, 5.72, 11.828], [5.528, 6.765, 12.398], [2.795, 2.37, 9.025], [9.453, 3.037, 5.19], [3.985, 9.291, 7.58], [4.941, 5.082, 6.21], [10.321, 0.44, 9.377], [10.035, 4.465, 7.439], [1.264, 8.725, 8.168], [8.048, 9.364, 7.703], [1.68, 3.224, 8.236], [7.469, 8.053, 8.503], [10.098, 1.878, 14.379], [3.43, 7.672, 9.759], [10.336, 0.851, 13.142], [6.226, 5.941, 5.693], [8.746, 0.332, 5.573], [5.27, 4.348, 9.113], [4.759, 5.416, 11.927], [8.416, 2.32, 7.347], [9.355, 1.468, 10.238], [4.127, 3.216, 9.286], [5.539, 1.998, 6.123], [4.389, 0.881, 5.852], [0.256, 4.132, 12.319], [10.018, 8.308, 9.914], [9.376, 1.068, 11.827], [3.386, 0.126, 6.894], [2.342, 1.797, 10.49], [9.003, 5.618, 10.734], [2.026, 5.938, 6.057], [1.404, 1.0, 12.653], [5.281, 10.285, 11.442], [6.76, 3.708, 9.0], [6.88, 1.986, 5.2], [7.811, 8.13, 5.435], [4.512, 8.522, 8.881], [0.859, 4.606, 8.353], [0.801, 5.054, 9.886], [2.325, 0.455, 11.417], [1.22, 8.806, 6.546], [10.141, 4.462, 10.897], [5.303, 5.238, 10.428], [9.922, 4.499, 5.81], [8.8, 5.603, 5.414], [1.813, 5.718, 7.658], [5.887, 7.891, 8.362], [9.106, 7.27, 10.872], [9.725, 3.047, 10.143], [5.931, 1.238, 11.636], [4.932, 5.23, 7.813], [3.539, 5.602, 5.591], [1.648, 9.647, 10.634], [7.853, 1.358, 9.654], [0.9, 5.006, 5.293], [5.058, 9.702, 9.946], [0.5, 9.45, 9.429], [7.744, 7.801, 10.045], [8.373, 7.631, 12.345], [4.967, 3.49, 5.899], [1.839, 7.519, 5.804], [3.727, -0.004, 12.006], [8.409, 1.913, 5.776], [7.998, 6.759, 7.651], [3.024, 1.074, 8.137], [6.954, 5.407, 23.792], [8.065, 3.657, 23.501], [5.722, 0.296, 21.116], [10.786, 0.154, 23.304], [1.991, 3.554, 19.84], [8.396, 1.908, 25.315], [8.75, 3.615, 18.507], [5.587, 1.904, 25.267], [10.786, 3.65, 23.3], [4.289, 0.154, 24.89], [3.297, 9.175, 17.946], [2.817, 0.153, 23.498], [8.067, 0.159, 23.502], [10.652, 6.941, 21.185], [1.702, 1.904, 23.781], [6.942, 5.435, 21.629], [1.704, 8.904, 23.783], [3.145, 8.905, 25.313], [3.144, 1.907, 25.307], [9.541, 3.654, 24.888], [1.703, 5.403, 23.782], [10.891, 3.574, 21.166], [9.424, 10.223, 19.595], [0.792, 8.75, 18.387], [6.954, 8.908, 23.79], [3.625, 5.429, 18.005], [9.3, 8.441, 18.281], [8.762, 6.513, 17.869], [5.538, 0.157, 23.308], [5.67, 7.057, 21.099], [8.109, 5.416, 19.356], [9.541, 0.156, 24.89], [8.398, 5.405, 25.318], [2.885, 5.469, 19.886], [10.839, 1.905, 25.26], [5.588, 5.406, 25.266], [2.816, 7.154, 23.5], [6.951, 1.907, 23.791], [3.318, 3.937, 15.573], [4.393, 2.236, 20.986], [4.29, 7.153, 24.892], [4.287, 3.654, 24.891], [10.648, 0.308, 21.057], [10.784, 7.153, 23.3], [5.587, 8.904, 25.263], [1.546, 0.396, 19.597], [3.144, 5.404, 25.312], [9.635, 2.07, 20.59], [9.653, 1.476, 17.158], [9.543, 7.154, 24.891], [8.397, 8.91, 25.317], [1.491, 1.842, 21.697], [5.815, 3.7, 21.153], [3.979, 7.523, 20.079], [5.536, 7.155, 23.307], [10.839, 5.402, 25.257], [5.536, 3.654, 23.308], [2.816, 3.656, 23.495], [10.839, 8.9, 25.259], [6.857, 0.43, 19.607], [1.151, 8.921, 21.502], [6.391, 8.901, 21.635], [9.646, 5.124, 20.737], [2.487, 8.913, 19.746], [1.525, 5.331, 21.694], [8.066, 7.158, 23.507], [8.445, 1.435, 18.829], [1.77, 9.055, 16.698], [4.395, 5.219, 21.13], [9.152, 7.625, 20.18], [8.286, 9.863, 17.168], [10.1, 9.892, 13.812], [2.966, 1.729, 19.839], [5.061, 7.492, 17.519], [2.528, 7.31, 16.049], [0.322, 7.082, 11.735], [1.141, 0.241, 15.914], [7.245, 5.562, 14.837], [4.668, 4.054, 12.802], [2.507, 8.152, 12.82], [3.71, 2.011, 18.267], [2.292, 3.688, 13.314], [7.383, 3.728, 15.576], [3.829, 10.36, 20.457], [9.701, 0.1, 15.796], [2.199, 7.361, 11.32], [9.668, 3.756, 16.339], [1.0, 4.826, 17.356], [7.936, 0.552, 14.832], [10.348, 7.344, 14.043], [9.078, 5.784, 15.137], [6.372, 4.104, 19.308], [5.445, 1.607, 15.194], [6.146, 9.249, 12.384], [5.782, 5.744, 16.139], [6.984, 7.523, 14.377], [2.34, 5.368, 16.289], [1.544, 6.936, 19.765], [10.19, 8.642, 16.162], [5.589, 9.376, 16.368], [6.834, 1.686, 17.48], [6.529, 6.875, 19.339], [6.821, 1.986, 21.731], [7.181, 4.807, 13.18], [6.534, 0.403, 16.127], [5.352, 3.511, 17.01], [6.724, 2.486, 13.346], [1.307, 5.342, 14.651]]}, "run_times": ["melt and quench of 2 cells with the learned potential PET-MAD, 64 runs (180 atoms): 2,250 to 5,180 s each on 4 vCPUs (AMD EPYC, Intel Xeon).", "r²SCAN relaxation, 128 runs (180 atoms): 137 to 967 s each on 16 vCPUs (AMD EPYC, Intel Xeon).", "HSE06 single point, 4 runs (180 atoms): 591 to 1,078 s each on 16 vCPUs (AMD EPYC, Intel Xeon)."]}